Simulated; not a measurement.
{"formula": "C7H7BrOS", "space_group": "P2_12_12_1", "property": "electric field gradients and quadrupole couplings", "method": {"name": "r²SCAN+rVV10", "program": "dft", "known_error": "In our tests on 74 crystals, 83 quadrupole couplings of various elements lay typically 10% from the measured ones, and within 25% four times in five, though small ones can be far off."}, "notes": ["The gradients are for atoms at rest. Vzz is the tensor's principal value of largest size. A coupling is the size of eQVzz/h, for the isotope's tabulated quadrupole moment Q (Stone, IAEA, INDC(NDS)-0833, 2021). A site's number counts its element's sites in the structure's order.", "Our tests had no ²H. Where water or a CH₃, NH₃ or NH₄ group turns, a measured coupling is an average, and can be far smaller.", "The remaining notes are on the crystal's structure and ground state.", "In a crystal of molecules, the gap in r²SCAN+rVV10 was typically 35 to 45% narrower than by G₀W₀ in our tests."], "structure": {"cell": {"a": 8.505, "b": 9.396, "c": 9.982}, "sites": [["C", "4a", 0.0238, 0.1309, 0.4928], ["C", "4a", 0.0403, 0.1437, 0.3552], ["C", "4a", 0.0687, 0.2437, 0.5745], ["C", "4a", 0.1023, 0.2684, 0.3023], ["C", "4a", 0.1275, 0.3693, 0.5214], ["C", "4a", 0.1465, 0.3819, 0.3831], ["C", "4a", 0.1897, 0.0931, 0.7785], ["H", "4a", 0.0235, 0.5337, 0.9644], ["H", "4a", 0.0052, 0.0576, 0.2898], ["H", "4a", 0.161, 0.4558, 0.5874], ["H", "4a", 0.1551, -0.0018, 0.723], ["H", "4a", 0.198, 0.4776, 0.3411], ["H", "4a", 0.192, 0.0708, 0.8857], ["H", "4a", 0.1976, 0.8652, 0.2444], ["O", "4a", 0.1054, 0.3628, 0.8127], ["S", "4a", 0.0425, 0.2281, 0.7519], ["Br", "4a", 0.1222, 0.2834, 0.1129]], "relaxed_in": "r²SCAN+rVV10", "starting_structure": "a measured one from the Crystallography Open Database"}, "values": {"sites": {"C1": {"Vzz_1e21_V_per_m2": 3.05, "asymmetry": 0.21}, "C2": {"Vzz_1e21_V_per_m2": 2.6, "asymmetry": 0.2}, "C3": {"Vzz_1e21_V_per_m2": -2.22, "asymmetry": 0.58}, "C4": {"Vzz_1e21_V_per_m2": -3.45, "asymmetry": 0.53}, "C5": {"Vzz_1e21_V_per_m2": 3.02, "asymmetry": 0.2}, "C6": {"Vzz_1e21_V_per_m2": 2.74, "asymmetry": 0.28}, "C7": {"Vzz_1e21_V_per_m2": 2.22, "asymmetry": 0.02}, "H1": {"Vzz_1e21_V_per_m2": 2.7, "asymmetry": 0.06, "isotope": "2H", "quadrupole_coupling_size_MHz": 0.186, "highest_NQR_line_MHz": 0.143}, "H2": {"Vzz_1e21_V_per_m2": 2.9, "asymmetry": 0.06, "isotope": "2H", "quadrupole_coupling_size_MHz": 0.201, "highest_NQR_line_MHz": 0.153}, "H3": {"Vzz_1e21_V_per_m2": 2.81, "asymmetry": 0.04, "isotope": "2H", "quadrupole_coupling_size_MHz": 0.194, "highest_NQR_line_MHz": 0.148}, "H4": {"Vzz_1e21_V_per_m2": 2.76, "asymmetry": 0.03, "isotope": "2H", "quadrupole_coupling_size_MHz": 0.19, "highest_NQR_line_MHz": 0.144}, "H5": {"Vzz_1e21_V_per_m2": 2.71, "asymmetry": 0.06, "isotope": "2H", "quadrupole_coupling_size_MHz": 0.187, "highest_NQR_line_MHz": 0.143}, "H6": {"Vzz_1e21_V_per_m2": 2.78, "asymmetry": 0.04, "isotope": "2H", "quadrupole_coupling_size_MHz": 0.192, "highest_NQR_line_MHz": 0.146}, "H7": {"Vzz_1e21_V_per_m2": 2.78, "asymmetry": 0.04, "isotope": "2H", "quadrupole_coupling_size_MHz": 0.192, "highest_NQR_line_MHz": 0.146}, "O": {"Vzz_1e21_V_per_m2": 16.3, "asymmetry": 0.28, "isotope": "17O", "quadrupole_coupling_size_MHz": 10.1, "highest_NQR_line_MHz": 2.99}, "S": {"Vzz_1e21_V_per_m2": -19.2, "asymmetry": 0.27, "isotope": "33S", "quadrupole_coupling_size_MHz": 32.2, "highest_NQR_line_MHz": 16.3}, "Br": {"Vzz_1e21_V_per_m2": 73.8, "asymmetry": 0.08, "Vzz_axis": "towards a neighbouring C", "isotope": "79Br", "quadrupole_coupling_size_MHz": 551, "highest_NQR_line_MHz": 276}}}, "ground_state": {"method": "r²SCAN+rVV10", "program": "dft", "energy_above_hull_meV_per_atom": 234, "magnetic_order": "none"}, "notes_on_the_results": {"notes": ["Among the atoms of Br, Vzz lies along 4 different directions.", "By Löwdin's projections, Br's p orbital along the axis of Vzz holds 1.19 electrons, and the two across it 1.94 each on average. These counts move charge from anions to cations, so they compare only between sites with like neighbours, and to about 0.03 electron. In our tests such counts followed large changes of a gradient, but not always those of about 10%.", "The remaining notes are on the crystal's structure and ground state.", "Its volume ends 7% smaller than in the measured structure from which it began. The calculation leaves out thermal and zero-point expansion."]}, "run_times": {"this_property": ["r²SCAN+rVV10 single point with electric field gradients (68 atoms, 54 k-points): 46 s on 16 vCPUs (Intel Xeon).", "r²SCAN+rVV10 single point (68 atoms, 54 k-points): 68 s on 16 vCPUs (Intel Xeon).", "Together these used 30 vCPU-minutes."]}}